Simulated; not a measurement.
{"formula": "Ni3CoSe8", "space_group": "C2/m", "property": "one free layer's structure and bands, and the energy to peel it off the crystal", "method": {"name": "r²SCAN+rVV10", "program": "dft", "known_error": "In our tests its exfoliation energies lay within the wide scatter of measurements for three crystals and 35% under the one measurement for a fourth, and of gapless layers only graphene has been compared, whose work function it put 0.3 eV too low."}, "notes": ["Energies are for each Å² that the layer has in the crystal.", "The layer's values leave out spin–orbit coupling.", "The shortest contact between the crystal's layers is Se–Se.", "The layer was relaxed with about 14 Å of vacuum between its images, keeping its symmetry, and wasn't tested for distortions or unstable vibrations. Its cell is converged to about 0.3% by its stress, with any steps made between relaxations in fixed cells.", "The space group and the ground state are the bulk crystal's, as are the sizes of the errors in the later notes, though their warnings about the method hold for the layer too."], "values": {"exfoliation_energy_meV_per_Å2": 32.7, "exfoliation_energy_meV_per_atom": 118, "exfoliation_energy_without_relaxing_the_layer_meV_per_Å2": 40.1, "layer_band_gap_eV": 0.0, "layer_states_at_fermi_level_per_eV_per_atom": 0.2, "layer_work_function_eV": 5.48, "layer_magnetic_order": "none", "layer_thickness_between_outermost_nuclei_Å": 2.61, "layer_strain_when_freed_percent": -3.3, "layer_spacing_in_the_crystal_Å": 5.01, "shortest_contact_between_layers_Å": 3.25}, "structure": {"free_layer": {"layer_group_in_its_standard_setting": "p-3m1", "cell": {"a": 6.84, "b": 6.84, "gamma": 120.0}, "columns": ["element", "x", "y", "height_Å"], "atoms": [["Ni", 0.0, 0.5, 0.0], ["Ni", 0.5, 0.0, 0.0], ["Ni", 0.5, 0.5, 0.0], ["Co", 0.0, 0.0, 0.0], ["Se", 0.1653, 0.3307, -1.304], ["Se", 0.1653, 0.8347, -1.304], ["Se", 0.6693, 0.8347, -1.304], ["Se", 0.6667, 0.3333, -1.285], ["Se", 0.3333, 0.6667, 1.285], ["Se", 0.3307, 0.1653, 1.304], ["Se", 0.8347, 0.1653, 1.304], ["Se", 0.8347, 0.6693, 1.304]], "relaxed_in": "r²SCAN+rVV10"}, "bulk_crystal": {"cell": {"a": 12.252, "b": 7.072, "c": 5.007, "beta": 90.22}, "sites": [["Ni", "2a", 0, 0, 0], ["Ni", "4e", 0.25, 0.25, 0], ["Co", "2b", 0, 0.5, 0], ["Se", "4i", 0.1671, 0, 0.2362], ["Se", "4i", 0.3349, 0, 0.7567], ["Se", "8j", 0.0819, 0.253, 0.7566]], "relaxed_in": "r²SCAN+rVV10", "starting_structure": "a calculated one from the Alexandria database"}}, "ground_state": {"method": "r²SCAN+rVV10", "program": "dft", "energy_above_hull_meV_per_atom": 1, "magnetic_order": "none"}, "notes_on_the_results": {"notes": ["The remaining notes are on the crystal's structure and ground state.", "The crystal's structure is within 0.1 Å of space group P-3m1."]}, "run_times": {"this_property": ["r²SCAN+rVV10 single point, 11 runs (12 atoms): from 13 s (64 k-points, cell with vacuum) to 51 s (832 k-points) on 16 vCPUs, summing to 6.0 min.", "r²SCAN+rVV10 single point (12 atoms, 64 k-points, cell with vacuum): 20 s on 4 vCPUs (AMD EPYC).", "r²SCAN+rVV10 relaxation in a fixed cell, 5 runs (12 atoms, 64 k-points, cell with vacuum): from 10 s to 14 s (both of those: 4 steps) on 16 vCPUs, summing to 56 s.", "r²SCAN+rVV10 single point with band energies (12 atoms, 64 k-points, bands at 57 k-points, cell with vacuum): 21 s on 16 vCPUs (AMD EPYC).", "Together these used 2.0 vCPU-hours."]}}